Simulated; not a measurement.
{"formula": "MgIn2GeO6", "space_group": "R3", "property": "Raman spectrum", "method": {"name": "harmonic modes at Γ, from force constants, Born charges and Raman tensors by perturbation theory in r²SCAN, with Placzek's formula for a powder's areas at 532 nm and 300 K, off resonance", "program": "The DFT code, with our own scripts for the modes, their symmetries and their areas", "known_error": "In our tests on 40 insulators, half of 110 measured Raman lines were met within 1.4%, and nine in ten within 7%; the line of largest area was the one that is measured strongest in 8 of 10 crystals (whose spectra we took from memory), and no efficiency was set against a measured one."}, "notes": ["Strongest means of largest area. Widths aren't calculated, and a narrow line may stand taller.", "Only a few kinds of bond are examined in naming a mode's motion, so it may also stretch others.", "Stability away from Γ wasn't calculated.", "The remaining notes are on the crystal's structure and ground state.", "The gap in r²SCAN is typically 20 to 30% too narrow, by our tests."], "caution": "Some of these results are doubtful; see the notes after them.", "structure": {"cell": {"a": 5.249, "c": 13.837}, "sites": [["Mg", "3a", 0, 0, 0], ["In", "3a", 0, 0, 0.2176], ["In", "3a", 0, 0, 0.721], ["Ge", "3a", 0, 0, 0.5081], ["O", "9b", 0.0279, 0.7296, 0.5987], ["O", "9b", 0.0505, 0.3363, 0.1054]], "relaxed_in": "r²SCAN", "starting_structure": "a calculated one from the Alexandria database"}, "values": {"lines_allowed_by_symmetry": 18, "strongest_line_cm-1": 206, "strongest_line_percent_of_area": 24, "strongest_line_efficiency_1e-9_per_cm_per_sr": 47, "total_efficiency_1e-9_per_cm_per_sr": 200, "lines": [{"frequency_cm-1": 143, "symmetry": "A", "area_percent_of_strongest": 27, "kinetic_energy_and_motion": "In 82%"}, {"frequency_cm-1": 183, "symmetry": "E", "area_percent_of_strongest": 2, "kinetic_energy_and_motion": "In 90%"}, {"frequency_cm-1": 206, "symmetry": "A", "area_percent_of_strongest": 100, "kinetic_energy_and_motion": "In 50%, O 26%, Ge 16%"}, {"frequency_cm-1": 242, "symmetry": "E", "area_percent_of_strongest": 11, "kinetic_energy_and_motion": "In 39%, Ge 34%, O 21%"}, {"frequency_cm-1": 291, "symmetry": "E", "area_percent_of_strongest": 17, "kinetic_energy_and_motion": "O 90%"}, {"frequency_cm-1": 304, "symmetry": "A", "area_percent_of_strongest": 34, "kinetic_energy_and_motion": "Mg 61%, O 35%"}, {"frequency_cm-1": 322, "symmetry": "E", "area_percent_of_strongest": 17, "kinetic_energy_and_motion": "Mg 55%, O 34%"}, {"frequency_cm-1": 346, "symmetry": "E", "area_percent_of_strongest": 14, "kinetic_energy_and_motion": "O 69%, Ge 21%"}, {"frequency_cm-1": 365, "symmetry": "A", "area_percent_of_strongest": 10, "kinetic_energy_and_motion": "Ge 45%, O 25%, Mg 22%"}, {"frequency_cm-1": 422, "symmetry": "E", "area_percent_of_strongest": 12, "kinetic_energy_and_motion": "O 83%"}, {"frequency_cm-1": 434, "symmetry": "A", "area_percent_of_strongest": 8, "kinetic_energy_and_motion": "O 97%"}, {"frequency_cm-1": 468, "symmetry": "A", "area_percent_of_strongest": 73, "kinetic_energy_and_motion": "O 97%"}, {"frequency_cm-1": 472, "symmetry": "E", "area_percent_of_strongest": 16, "kinetic_energy_and_motion": "O 81%; stretches Ge–O"}, {"frequency_cm-1": 539, "symmetry": "A", "area_percent_of_strongest": 3, "kinetic_energy_and_motion": "O 97%; stretches Ge–O"}, {"frequency_cm-1": 540, "symmetry": "E", "area_percent_of_strongest": 9, "kinetic_energy_and_motion": "O 98%"}, {"frequency_cm-1": 619, "symmetry": "A", "area_percent_of_strongest": 12, "kinetic_energy_and_motion": "O 100%"}, {"frequency_cm-1": 638, "symmetry": "E", "area_percent_of_strongest": 14, "kinetic_energy_and_motion": "O 97%"}, {"frequency_cm-1": 666, "symmetry": "A", "area_percent_of_strongest": 40, "kinetic_energy_and_motion": "O 99%; stretches Ge–O"}], "optical_modes_by_where_symmetry_allows_them": {"Raman and infrared": "9A + 9E"}, "mean_electronic_permittivity": 3.97}, "ground_state": {"method": "r²SCAN", "program": "dft", "energy_above_hull_meV_per_atom": 42, "magnetic_order": "none"}, "notes_on_the_results": {"notes": ["The line at 468 cm⁻¹ is 73% as strong as the strongest, so the calculation's error could make them change places.", "In the vibration at 206 cm⁻¹, with the largest move of an atom taken as 0.1 Å, the first-order changes of length include −0.03 to +0.12 Å for In–O (2.10 to 2.26 Å long, and changing most at 2.26).", "For the three strongest lines, the sites with at least 15% of the kinetic energy are: In2 (46%), Ge (16%) and O2 (15%) in the A line at 206 cm⁻¹; O2 (66%) and O1 (30%) in the A line at 468 cm⁻¹; O2 (59%) and O1 (40%) in the A line at 666 cm⁻¹. An element's sites are numbered in the structure's order.", "With a least direct gap of only 2.80 eV in r²SCAN, the Raman strengths are rough, and in our test a gap of 1.2 eV gave ZnO the wrong strongest line. They grow fast as a gap narrows, so any error in the gap shows in them, and a laser of 2.33 eV that is near the real gap, or above it, gives other strengths, by resonance.", "Polar modes are given at their transverse frequencies, with only the Raman area that is scattered within about 15 cm⁻¹ of those. Their longitudinal and oblique waves scatter at other frequencies, up to 679 cm⁻¹, and are left out of the lines, the total and the shares."]}, "run_times": {"this_property": ["r²SCAN DFPT Γ-point phonons, permittivity and Born charges with their ground state (10 atoms, 5×5×5 k-mesh, further k-points of its own for the field's response): 40 s on 16 vCPUs (Intel Xeon).", "r²SCAN DFPT Raman tensors and χ⁽²⁾ with their ground state (10 atoms, 5×5×5 k-mesh, further k-points of its own for the field's response): 2.0 min on 16 vCPUs (AMD EPYC).", "Together these used 42 vCPU-minutes."]}}